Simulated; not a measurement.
{"title": "Mg in place of Al, by its depth in AlN(11-20)", "sort": "surface segregation", "process": "epitaxy on AlN from the vapour, or its doping, pretreatment or contamination", "equation": "Mg (deep) + Al (shallow) → Mg (shallow) + Al (deep)", "surface": "AlN(11-20): the unreconstructed a-plane. It is clean.", "series": [{"series": "surface segregation, as the crystal changes (dopant: Mg; its sublattice: cation sites; face: (11-20); cover: none)", "what_changes": "the crystal", "here": "AlN"}, {"series": "surface segregation, as the face changes (dopant: Mg; its sublattice: cation sites; crystal: AlN; cover: none)", "what_changes": "the face", "here": "(11-20)"}, {"series": "surface segregation, as the dopant changes (its sublattice: cation sites; crystal: AlN; face: (11-20); cover: none)", "what_changes": "the dopant", "here": "Mg"}], "method": {"slab": "The slab has 8 atomic layers, and was built at the bulk's r²SCAN+rVV10 lattice constants. Its lowest layer is held, as is the underside's ending of H. The top's reconstruction and cover were chosen, and weren't tested against others. The dopant was relaxed from the lattice's sites. No other form, such as an interstitial, was searched for. For this record DFT relaxed all but the 32 held atoms of the slab's 144 (Al₆₃MgN₆₄H₁₆), in a periodic cell of 10.75 by 9.95 Å at 90° (1.07 nm²) that is 25 Å high. Any DFT that went into making the slab beforehand, as for its lattice constants, was done in our DFT code, another plane-wave PAW code.", "dft": "Plane-wave PAW DFT in VASP 6.6.1, with a cutoff of 500 eV, a 2×2 mesh of k-points shifted from Γ by 0.5 and 0.5 of a step, Gaussian smearing of 0.02 eV and a dipole correction. The PAW datasets are VASP's Al, H_GW, Mg and N_GW_new, whose projectors are applied in real space on slabs. Structures were converged on r²SCAN+rVV10's own forces, to 0.03 eV/Å unless a doubt says otherwise, by our optimiser, in which a learned potential only chooses the next point. Each energy is then a single point from a fresh start, with its total moment held at a whole number. Where a closed shell on a slab had orbitals that polarise easily, or a narrow gap, a start with opposed moments was tried too, and a triplet if that won, if the gap was narrow or, in r²SCAN+rVV10, if one atom had filled and empty levels close together. A molecule with a small gap was tried at other total moments. Other methods began from r²SCAN+rVV10's moments, and on a slab kept an open shell's total. The lowest state is given, and that search can miss a lower one. The values in HSE06-D3(BJ), rev-vdW-DF2 and RPBE are such single points on r²SCAN+rVV10's structures, and not those methods' own minima or saddles. RPBE has no dispersion term, so can put a state that dispersion binds, as it does a large adsorbed molecule, far too high. Short launches in RPBE start each run, seed its spins, and print the charges of r²SCAN+rVV10's orbitals, which they then hold still. Their energies and forces, of which VASP can warn, aren't used.", "search": "Each slab was relaxed by DFT from the built lattice, with no search for rebuilt forms, so a lower form may exist."}, "known_errors": ["This sort of step missed our check against measurements. Against 6 measured segregation enthalpies on Si(001) and Ge(001), r²SCAN+rVV10 was off by 0.29 eV on average (53% of their mean size), and too low in 4. On the same structures the error was 0.30 eV (53%) in HSE06-D3(BJ), 0.26 eV (47%) in rev-vdW-DF2, 0.28 eV (51%) in RPBE. Of 9 differences over 0.3 eV between those cases, r²SCAN+rVV10 had the right sign in 8, and was off by 0.39 eV (72%) on average. The references are all one laboratory's, from growth that may not have reached equilibrium, and no compound was checked. These checks, and any counts of repeated searches, are from calculations in our DFT code, another code. On our DFT code's structures for 81 cases, VASP's barriers and energies differed from that code's by a mean 0.016 eV in r²SCAN+rVV10 (1.4% of their mean size), by 0.009 eV or less in HSE06-D3(BJ) and RPBE (under 1%), and by 0.031 eV in rev-vdW-DF2 (3%). In the 38 quickest of 64 cases that were repeated whole, r²SCAN+rVV10's values differed by a median 0.013 eV (1%). But three of those searches ended with another path or site, and had values up to fourfold, or 1.5 eV, apart.", "In our DFT code, a finer k-mesh moved barriers and reaction energies by under 0.01 eV on average (under 1%), and by 0.17 eV at most.", "Segregation energies can depend more on the k-mesh than that average, where the dopant gives a carrier. A dopant can also give its carrier to the surface's own states, and its energy then needn't have levelled off by the deep reference's layer. Those tests were in our DFT code.", "Energies are electronic ones, extrapolated to no smearing, with no zero-point, thermal or entropy terms and no spin–orbit coupling. They hold for this slab and coverage, and the slab's size wasn't varied for this case."], "doubts": ["Some of these results are doubtful; see the notes after them."], "values": [{"quantity": "segregation energy to the top atomic layer", "definition": "The neutral slab's energy with the Mg atom there, less that with it in the fifth atomic layer, so it's negative where the shallower site is favoured. There is one Mg atom to 107 Å² of the face, so neither state is the dilute bulk's.", "eV": {"r²SCAN+rVV10": -1.28, "HSE06-D3(BJ)": -1.52, "rev-vdW-DF2": -1.04, "RPBE": -1.03}, "agreement": "The slab's 3 methods with dispersion agree on the sign, and span 0.48 eV, or 38% of r²SCAN+rVV10's value. RPBE, without dispersion, has the same sign as r²SCAN+rVV10."}, {"quantity": "segregation energy to the second atomic layer", "definition": "As for the value before, at this site.", "eV": {"r²SCAN+rVV10": -0.3, "HSE06-D3(BJ)": -0.61, "rev-vdW-DF2": -0.08, "RPBE": -0.09}, "agreement": "The slab's 3 methods with dispersion agree on the sign, and span 0.53 eV, or 177% of r²SCAN+rVV10's value. RPBE, without dispersion, has the same sign as r²SCAN+rVV10."}, {"quantity": "segregation energy to the third atomic layer", "definition": "As for the value before, at this site.", "eV": {"r²SCAN+rVV10": -0.17, "HSE06-D3(BJ)": -0.15, "rev-vdW-DF2": -0.15, "RPBE": -0.15}, "agreement": "The slab's 3 methods with dispersion agree on the sign, and span 0.02 eV, or 12% of r²SCAN+rVV10's value. RPBE, without dispersion, has the same sign as r²SCAN+rVV10."}, {"quantity": "segregation energy to the fourth atomic layer", "definition": "As for the value before, at this site.", "eV": {"r²SCAN+rVV10": -0.13, "HSE06-D3(BJ)": -0.32, "rev-vdW-DF2": 0.0, "RPBE": 0.04}, "agreement": "The slab's 3 methods with dispersion span 0.32 eV, or 246% of r²SCAN+rVV10's value. RPBE, without dispersion, has the opposite sign to r²SCAN+rVV10."}], "notes": ["HSE06-D3(BJ)'s values, and any that build on them, are less sure for the state “Mg in the third atomic layer”, the state “Mg in the fourth atomic layer” and the state “Mg in the fifth atomic layer”, where r²SCAN+rVV10's gap is under 0.3 eV, since exact exchange on so few k-points can open a false gap.", "HSE06-D3(BJ)'s exact exchange is on VASP's coarser grid (PRECFOCK = Fast). "], "states": {"about": "All of these are r²SCAN+rVV10's, unless a key names another method. An atom's number is its place in the cell, and a bonded neighbour is any atom within about 1.3 times the sum of the covalent radii, which at a saddle can be a mere contact. An atom's moment is that within its Voronoi cell. A slab's gap and edges are those of the whole thin slab at its k-points, surface states and underside included, so they aren't the material's own. Those points omit Γ, so they can overstate even the slab's gap, and serve only to compare states. The dipole is the whole cell's, and is positive where its positive end is on top. Bader's charges are from VASP's smooth valence density, in basins that critic2 found, and in tests lay up to 0.23 e from those of our DFT code (about 6% of Si's, and 10% of H's). ", "each": [{"state": "Mg in the top atomic layer", "formula": "Al₆₃MgN₆₄H₁₆", "forms_relaxed_by_dft": 1, "bonded_neighbours_Å": {"Mg10": "N7 1.99, N24 2.03, N12 2.04"}, "bader_charges_e": {"Mg10": 1.63}, "moments_muB": {"cell": 1.0, "N12": 0.8}, "gap_eV": {"r²SCAN+rVV10": 0.71, "HSE06-D3(BJ)": 1.6}, "band_edges_from_the_vacuum_eV": {"r²SCAN+rVV10": {"highest_filled": -5.46, "lowest_empty": -4.74}, "HSE06-D3(BJ)": {"highest_filled": -5.89, "lowest_empty": -4.29}}, "dipole_e_Å": 0.92, "positions_Å": "N7 4.35 4.38 18.23; Mg10 6.28 4.82 18.31; N12 6.26 6.85 18.13; N24 7.21 4.39 16.56"}, {"state": "Mg in the second atomic layer", "formula": "Al₆₃MgN₆₄H₁₆", "forms_relaxed_by_dft": 1, "bonded_neighbours_Å": {"Mg22": "N20 1.99, N24 2.03, N36 2.04, N4 2.09"}, "bader_charges_e": {"Mg22": 1.62}, "moments_muB": {"cell": 1.0, "N4": 0.81}, "gap_eV": {"r²SCAN+rVV10": 0.46, "HSE06-D3(BJ)": 1.33}, "band_edges_from_the_vacuum_eV": {"r²SCAN+rVV10": {"highest_filled": -5.77, "lowest_empty": -5.31}, "HSE06-D3(BJ)": {"highest_filled": -6.17, "lowest_empty": -4.84}}, "dipole_e_Å": 0.96, "positions_Å": "N4 6.10 1.75 18.27; N20 9.10 1.87 16.64; Mg22 7.22 2.50 16.67; N24 7.16 4.53 16.64; N36 6.22 1.88 14.99"}, {"state": "Mg in the third atomic layer", "formula": "Al₆₃MgN₆₄H₁₆", "forms_relaxed_by_dft": 1, "bonded_neighbours_Å": {"Mg42": "N56 2.00, N39 2.03, N24 2.05, N44 2.12"}, "bader_charges_e": {"Mg42": 1.61}, "moments_muB": {"cell": 1.0, "N44": 0.29, "N39": 0.11}, "gap_eV": {"r²SCAN+rVV10": 0.0, "HSE06-D3(BJ)": 0.39}, "band_edges_from_the_vacuum_eV": {"HSE06-D3(BJ)": {"highest_filled": -6.49, "lowest_empty": -6.09}}, "dipole_e_Å": 0.81, "positions_Å": "N24 7.23 4.33 16.79; N39 4.33 4.36 15.07; Mg42 6.29 4.91 15.07; N44 6.28 7.03 15.08; N56 7.23 4.37 13.40"}, {"state": "Mg in the fourth atomic layer", "formula": "Al₆₃MgN₆₄H₁₆", "forms_relaxed_by_dft": 1, "bonded_neighbours_Å": {"Mg54": "N52 2.00, N68 2.01, N56 2.03, N36 2.10"}, "bader_charges_e": {"Mg54": 1.61}, "moments_muB": {"cell": 1.0, "N4": 0.37, "N36": 0.36}, "gap_eV": {"r²SCAN+rVV10": 0.11, "HSE06-D3(BJ)": 0.54}, "band_edges_from_the_vacuum_eV": {"r²SCAN+rVV10": {"highest_filled": -5.71, "lowest_empty": -5.6}, "HSE06-D3(BJ)": {"highest_filled": -5.83, "lowest_empty": -5.29}}, "dipole_e_Å": 0.98, "positions_Å": "N36 6.20 1.85 15.25; N52 9.09 1.87 13.51; Mg54 7.19 2.49 13.50; N56 7.16 4.51 13.51; N68 6.20 1.87 11.86"}, {"state": "Mg in the fifth atomic layer", "formula": "Al₆₃MgN₆₄H₁₆", "forms_relaxed_by_dft": 1, "bonded_neighbours_Å": {"Mg74": "N56 2.00, N71 2.01, N88 2.02, N76 2.11"}, "bader_charges_e": {"Mg74": 1.61}, "moments_muB": {"cell": 1.0, "N76": 0.29}, "gap_eV": {"r²SCAN+rVV10": 0.0, "HSE06-D3(BJ)": 0.36}, "band_edges_from_the_vacuum_eV": {"HSE06-D3(BJ)": {"highest_filled": -6.58, "lowest_empty": -6.21}}, "dipole_e_Å": 0.71, "positions_Å": "N56 7.23 4.35 13.63; N71 4.34 4.36 11.97; Mg74 6.27 4.92 11.97; N76 6.28 7.03 11.96; N88 7.23 4.37 10.28"}]}, "notes_on_the_results": {"doubts": ["In at least one state a carrier lies partly on the slab's held underside, so the energies may differ from a thick crystal's.", "In the state “Mg in the third atomic layer” and the state “Mg in the fifth atomic layer” the slab has no gap over its k-points, as where a carrier spreads through it, so its total moment is only the one that was imposed. "]}, "run_times": ["r²SCAN+rVV10 relaxation in VASP, with the learned potential PET-MAD choosing the steps, 5 runs (144 atoms): 2,053 to 8,576 s each on 32 vCPUs (AMD EPYC).", "r²SCAN+rVV10 single point in VASP, after a rough start in RPBE, 5 runs (144 atoms): 1,267 to 3,711 s each on 32 vCPUs (AMD EPYC, Intel Xeon).", "rev-vdW-DF2 single point in VASP, after a rough start in RPBE, 5 runs (144 atoms): 959 to 2,005 s each on 32 vCPUs (AMD EPYC).", "RPBE single point in VASP, after a rough start in RPBE, 5 runs (144 atoms): 308 to 795 s each on 32 vCPUs (AMD EPYC, Intel Xeon).", "HSE06-D3(BJ) single point in VASP, after a rough start in RPBE, 5 runs (144 atoms): 4,795 to 30,798 s each on 32 vCPUs (AMD EPYC, Intel Xeon)."]}